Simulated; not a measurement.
{"formula": "LaScGeO5", "space_group": "C2/c", "property": "phonon spectrum", "method": {"name": "harmonic phonons by finite displacements in r²SCAN", "program": "Our DFT code for the forces and phonopy 4.13 for the interpolation, with our own scripts for the force constants and sums", "known_error": "In our tests of r²SCAN, 11 of 136 crystals with a measured structure had an imaginary mode, and in 7 crystals whose lowest mode was at 20i to 73i cm⁻¹, VASP's lay within 9 cm⁻¹ of it."}, "notes": ["The LO–TO splitting is from Born charges and ε∞ found by perturbation theory in our DFT code with r²SCAN.", "The optical frequencies at Γ are without the shift of the longitudinal modes.", "The zone's boundary is listed only where a wave doubles the cell.", "A negative frequency is an imaginary one.", "Wavevectors q are in the reciprocal axes of the conventional cell. After ≡ comes the shortest equivalent one.", "The remaining notes are on the crystal's structure and ground state.", "The gap in r²SCAN is typically 20 to 30% too narrow, by our tests."], "caution": "Some of these results are doubtful; see the notes after them.", "structure": {"cell": {"a": 6.872, "b": 9.302, "c": 7.276, "beta": 111.63}, "sites": [["La", "4e", 0, 0.3281, 0.25], ["Sc", "4a", 0, 0, 0], ["Ge", "4e", 0, 0.6785, 0.25], ["O", "4e", 0, 0.087, 0.25], ["O", "8f", 0.1109, 0.2124, 0.6165], ["O", "8f", 0.1757, 0.4372, 0.9249]], "relaxed_in": "r²SCAN", "starting_structure": "a calculated one from the Alexandria database"}, "values": {"has_imaginary_modes": true, "most_imaginary_frequency_cm-1": -25, "most_imaginary_at": "q = (0, 1/2, 0)", "highest_frequency_cm-1": 806, "optical_frequencies_at_gamma_cm-1": [32, 56, 96, 123, 135, 136, 137, 172, 177, 196, 198, 205, 209, 216, 247, 249, 261, 265, 265, 287, 289, 294, 327, 336, 359, 363, 370, 373, 399, 406, 420, 422, 425, 524, 528, 540, 648, 678, 695, 705, 722, 724, 770, 777, 790], "highest_longitudinal_frequency_at_gamma_cm-1": 794, "frequencies_at_zone_boundary_cm-1": {"q = (1/2, 1/2, 0)": [26, 63, 81, 94, 112, 112, 120, 140, 148, 153, 164, 168, 184, 193, 204, 215, 225, 227, 239, 254, 264, 272, 287, 301, 303, 327, 328, 350, 364, 384, 393, 398, 401, 422, 441, 468, 522, 538, 562, 656, 691, 704, 716, 734, 760, 771, 774, 796], "q = (1, 0, 0) ≡ (0, 1, 0)": [31, 36, 81, 100, 107, 119, 132, 141, 144, 156, 179, 185, 206, 212, 213, 215, 223, 229, 238, 243, 245, 259, 274, 297, 304, 322, 322, 353, 370, 377, 380, 406, 413, 434, 440, 446, 540, 541, 551, 637, 703, 715, 718, 745, 766, 768, 770, 787], "q = (1/2, 1/2, 1/2)": [37, 56, 93, 102, 115, 115, 126, 127, 135, 165, 175, 181, 182, 195, 207, 223, 226, 244, 245, 256, 274, 279, 287, 290, 301, 318, 347, 355, 369, 370, 381, 392, 401, 413, 430, 433, 517, 530, 623, 651, 694, 697, 718, 741, 745, 769, 783, 806], "q = (0, 0, 1/2)": [46, 46, 76, 76, 99, 99, 115, 115, 152, 152, 189, 189, 193, 193, 201, 201, 231, 231, 264, 264, 280, 280, 294, 294, 310, 310, 361, 361, 367, 367, 378, 378, 411, 411, 423, 423, 520, 520, 646, 646, 688, 688, 714, 714, 772, 772, 797, 797], "q = (1, 0, 1/2) ≡ (0, 1, 1/2)": [57, 57, 94, 94, 116, 116, 143, 143, 158, 158, 184, 184, 189, 189, 219, 219, 226, 226, 242, 242, 254, 254, 300, 300, 318, 318, 349, 349, 368, 368, 399, 399, 408, 408, 417, 417, 525, 525, 624, 624, 709, 709, 726, 726, 768, 768, 783, 783]}, "dispersion_cm-1": {"(ζ, 0, 0)": {"ζ = 0": [0, 0, 0, 32, 60, 96, 123, 136, 137, 143, 177, 187, 196, 198, 205, 209, 222, 247, 249, 264, 265, 283, 289, 294, 327, 330, 336, 359, 370, 373, 387, 399, 420, 422, 425, 481, 524, 528, 542, 648, 695, 705, 721, 722, 770, 770, 777, 790], "ζ = 1/2*": [46, 51, 80, 94, 96, 125, 132, 136, 151, 152, 169, 175, 186, 186, 201, 203, 217, 246, 248, 261, 270, 270, 280, 293, 304, 324, 338, 350, 375, 387, 389, 393, 397, 401, 447, 464, 535, 541, 544, 655, 696, 709, 714, 733, 765, 770, 771, 792], "ζ = 1": [31, 36, 81, 100, 107, 119, 132, 141, 144, 156, 179, 185, 206, 212, 213, 215, 223, 229, 238, 243, 245, 259, 274, 297, 304, 322, 322, 353, 370, 377, 380, 406, 413, 434, 440, 446, 540, 541, 551, 637, 703, 715, 718, 745, 766, 768, 770, 787]}, "(0, ζ, 0)": {"ζ = 0": [0, 0, 0, 32, 56, 96, 123, 135, 137, 141, 172, 177, 196, 198, 207, 209, 216, 247, 261, 265, 265, 268, 287, 294, 297, 327, 353, 363, 370, 373, 399, 406, 420, 421, 425, 464, 524, 540, 582, 648, 678, 695, 722, 724, 770, 777, 790, 793], "ζ = 5/12*": [-32, 42, 57, 76, 97, 101, 124, 135, 141, 152, 167, 183, 186, 195, 202, 214, 215, 238, 244, 259, 267, 269, 286, 291, 308, 328, 334, 362, 364, 377, 390, 402, 420, 428, 432, 468, 520, 540, 577, 642, 689, 699, 722, 729, 767, 776, 784, 793], "ζ = 1/2": [-25, 45, 62, 83, 99, 111, 129, 136, 141, 156, 172, 179, 183, 197, 204, 214, 217, 236, 242, 260, 264, 267, 285, 288, 310, 325, 330, 362, 364, 376, 392, 407, 421, 427, 430, 466, 520, 540, 572, 641, 693, 702, 722, 732, 768, 774, 780, 791], "ζ = 1": [31, 36, 81, 100, 107, 119, 132, 141, 144, 156, 179, 185, 206, 212, 213, 215, 223, 229, 238, 243, 245, 259, 274, 297, 304, 322, 322, 353, 370, 377, 380, 406, 413, 434, 440, 446, 540, 541, 551, 637, 703, 715, 718, 745, 766, 768, 770, 787]}, "(0, 0, ζ)": {"ζ = 0": [0, 0, 0, 32, 76, 96, 123, 136, 137, 148, 173, 177, 196, 198, 205, 209, 220, 247, 249, 262, 265, 281, 289, 294, 296, 327, 336, 359, 370, 373, 398, 399, 420, 421, 422, 425, 524, 528, 638, 648, 682, 695, 705, 722, 770, 777, 790, 792], "ζ = 1/12*": [-7, 14, 25, 37, 77, 97, 121, 134, 139, 149, 174, 178, 194, 198, 204, 210, 222, 243, 253, 259, 267, 283, 289, 294, 296, 329, 336, 359, 370, 373, 393, 403, 419, 421, 421, 425, 524, 527, 638, 648, 683, 694, 705, 722, 770, 777, 791, 793], "ζ = 1/4*": [18, 40, 56, 62, 87, 100, 111, 128, 143, 156, 180, 181, 189, 196, 200, 213, 232, 236, 249, 260, 273, 287, 290, 295, 296, 331, 339, 358, 368, 370, 382, 409, 411, 416, 420, 425, 523, 523, 640, 649, 684, 692, 709, 720, 770, 775, 793, 795], "ζ = 1/2": [46, 46, 76, 76, 99, 99, 115, 115, 152, 152, 189, 189, 193, 193, 201, 201, 231, 231, 264, 264, 280, 280, 294, 294, 310, 310, 361, 361, 367, 367, 378, 378, 411, 411, 423, 423, 520, 520, 646, 646, 688, 688, 714, 714, 772, 772, 797, 797]}}, "density_of_states": {"bin_width_cm-1": 50, "percent_of_modes": [2, 6, 10, 11, 10, 11, 7, 10, 8, 1, 4, 1, 2, 3, 6, 8, 0], "percent_imaginary": 0.1}, "mean_frequency_cm-1": null, "zero_point_energy_meV_per_atom": null, "vibrational_entropy_J_per_K_mol_atoms": null, "isochoric_heat_capacity_J_per_K_mol_atoms": null}, "ground_state": {"method": "r²SCAN", "program": "our DFT code", "energy_above_hull_meV_per_atom": 9, "magnetic_order": "none"}, "notes_on_the_results": {"notes": ["The force constants are from frozen waves at 6 distinct wavevectors, on a superlattice that is at least 11 Å across. One more wave was calculated, where the interpolation was imaginary.", "There are imaginary modes at 1 of the 7 wavevectors that were calculated. The lowest calculated mode is 25i cm⁻¹ at q = (0, 1/2, 0). It has 70% of its kinetic energy on La and 18% on O, and moves the atoms mostly along c. La moves furthest. So the crystal would distort at 0 K, unless zero-point motion prevents it. Heat can make such a structure stable, which harmonic phonons can't show.", "The sums over the modes don't count as values, since they need every mode to be real. With every imaginary mode, which is 0.1% of all, taken as a real one of the same size, the sums over the zone give a mean frequency of 356 cm⁻¹, a zero-point energy of 66.2 meV per atom, and at 298 K an entropy of 20.7 and a heat capacity of 19.1 J/(K·mol of atoms). The lowest gap in the spectrum runs from 482 to 514 cm⁻¹.", "The dispersion's lines are in the reciprocal axes of the conventional cell, and run from Γ up to the wave that doubles the primitive cell. A point with * is interpolated, which is least sure for the lowest branches, and can make a real mode imaginary. At ζ = 0 the longitudinal modes have their shift for that direction. A mode with * that lies below the lowest calculated one may be the interpolation's own error. Here the interpolation may well make the lowest modes too soft."]}, "run_times": {"this_property": ["Our DFT code, r²SCAN single point, 32 runs (16 atoms): from 13 s (48 k-points) to 28 s (4×4×4 k-mesh) on 4 vCPUs (AMD EPYC), summing to 13 min.", "Our DFT code, r²SCAN single point, 106 runs: from 10 s (32 atoms, 32 k-points) to 29 s (64 atoms, 12 k-points) on 16 vCPUs (AMD EPYC), summing to 31 min.", "Our DFT code, r²SCAN DFPT permittivity and Born charges with their ground state (16 atoms, 45 k-points, further k-points of its own for the field's response): 17 s on 16 vCPUs (AMD EPYC).", "phonopy, phonon spectrum and thermal properties from given force constants (16 atoms): 5 s on 4 vCPUs (AMD EPYC).", "phonopy, phonon density of states from given force constants (16 atoms): 3 s on 4 vCPUs (AMD EPYC).", "phonopy, phonon dispersion from given force constants (16 atoms): 2 s on 4 vCPUs (AMD EPYC).", "Together these used 9.1 vCPU-hours."]}}